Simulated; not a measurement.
{"formula": "NaTiVF6", "space_group": "C2/c", "property": "magnetocrystalline anisotropy and orbital moments", "method": {"name": "r²SCAN with spin–orbit coupling, in the projected form, by second variation, without the spins' canting", "program": "dft", "known_error": "Our tests hardly cover such a crystal, and so don't give its error. r²SCAN has no unique form for spins that can tilt. On 60 random magnets with small cells, in the DFT code but with older PAW data and coarser k-meshes, the spin–orbit part in its multicollinear form, which we trust less, differed from the projected form's by a median of 21%, and had the other sign for 6."}, "notes": ["These values belong to the calculated collinear order, which may well not be the real one, and another order would have others.", "The remaining notes are on the crystal's structure and ground state.", "The crystal's structure is within 0.1 Å of space group P-31c.", "In our tests on five chlorides and bromides, the gap in r²SCAN with a U was up to 1.5 eV too narrow. We have tested no fluoride, whose gap may be several eV too narrow.", "r²SCAN+U can choose the wrong magnetic order, or give one to a crystal that really has none.", "With a U, an order of the d orbitals can distort a crystal far more than it really does."], "caution": "Some of these results are doubtful; see the notes after them.", "values": {"anisotropy_constant_MJ_per_m3": 0.053, "anisotropy_energy_meV_per_magnetic_atom": 0.02, "easy_axis": "[−0.73 0 1]", "hard_axis": "b", "direction_is_clear_of_the_known_error": false, "spin_magnetisation_T": 0.2, "orbital_moments_μB": {"spins along [−0.73 0 1]": {"Ti": -0.011, "V": -0.027}, "spins along [1 0 0.24]": {"Ti": -0.012, "V": -0.025}}}, "structure": {"cell": {"a": 5.394, "b": 9.384, "c": 9.399, "beta": 90.25}, "sites": [["Na", "4a", 0, 0, 0], ["Ti", "4e", 0, 0.3339, 0.25], ["V", "4e", 0, 0.6691, 0.25], ["F", "8f", 0.1435, 0.4937, 0.3602], ["F", "8f", 0.1642, 0.181, 0.3601], ["F", "8f", 0.1846, 0.1732, 0.8632]], "relaxed_in": "r²SCAN+U (U = 1.4 eV on Ti and 1 eV on V)", "starting_structure": "a calculated one from the Alexandria database"}, "ground_state": {"method": "r²SCAN+U", "program": "dft", "energy_above_hull_meV_per_atom": 38, "magnetic_order": "ferrimagnetic", "kind_of_order_is_decided_in_this_method": false}, "notes_on_the_results": {"notes": ["In the calculated order, spins are opposed in all of the Ti–V pairs at 3.11 Å and in all at 3.14 Å. The real crystal's pattern can be another.", "These values may be far off, even in sign, since it is an insulator whose Ti has 1 of one spin's d orbitals, and none of the other's, over 80% full.", "Spin–orbit coupling is added to the collinear state by second variation. In r²SCAN the spin moments within atomic spheres are Ti −0.71, V 2.25 μB. This calculation leaves out the U, so its moments and gap differ from the ground state's. The magnetic atoms are taken to be those of Ti and V. Without spin–orbit coupling, and on a rough k-mesh, the gap is about 0.9 eV.", "The easiest direction comes out as [−0.73 0 1]. Spins along [1 0 0.24] cost 0.0197 meV per magnetic atom more, and along b, the hardest, 0.0269. The barrier between the first two is K = 0.053 MJ/m³. K is less than semilocal functionals usually miss by in an insulator, so which direction is easier isn't settled.", "In meV per magnetic atom, the energy along [1 0 0.24] less that along [−0.73 0 1] is made of +0.0156 from spin–orbit coupling in second variation and +0.0041 from the dipolar fields between the atoms (without a sample's shape). Half the change in each element's spin–orbit energy is Na +0.0000, Ti +0.0002, V +0.0146, F +0.0009. That splits what two elements cause together equally between them, and would add up to the first part if second order were exact.", "Orbital moments are means over a site's atoms, projected on orthogonalised (Löwdin) atomic orbitals, in second variation, and positive where parallel to the atom's spin.", "The anisotropy field 2|K|/M would be 0.68 T and the hardness 1.32, but no field, magnetic hardness or energy product is given as a value, since K's sign isn't settled.", "The dipolar part is summed over the spin density of the run without spin–orbit coupling. It leaves out each atom's field on itself, taking an atom to be all the points that lie nearest to it. With touching spheres as the atoms, it would be +0.0077 meV per magnetic atom, in place of +0.0041.", "In its projected form, r²SCAN sees the spin density only along the direction that is being tested, so a tilt of the spins away from that direction has no exchange field. Symmetry lets the spins cant when they lie along some of these directions. The projected form leaves out the energy of that canting, which can exceed the whole anisotropy, and reverse its sign. Second variation in the multicollinear form, which includes canting but can also give an ion a false anisotropy, above all one of spin ½, would make the whole energy along [1 0 0.24] less that along [−0.73 0 1] +0.0205 meV per magnetic atom, in place of +0.0197, and [0.56 0 1] the easiest direction.", "The finest k-mesh has 600 points, with a smearing of 0.05 eV. The directions are compared by their free energies at that smearing. The PAW data and the cutoff, of 627 eV, are the defaults of the DFT code.", "The anisotropy is for 0 K, and includes the dipolar energy. We haven't tested the orbital moments against measurements. The anisotropy belongs to the distorted crystal, and can be quite different in space group P-31c, with which the relaxation began.", "The remaining notes are on the crystal's structure and ground state.", "The crystal's relaxation began in space group P-31c with 18 atoms in the primitive cell, and didn't keep that symmetry.", "The magnetic order is undecided, since the lowest states are too close to rank with confidence."]}, "run_times": {"this_property": ["r²SCAN single point, 2 runs (18 atoms, spin-polarised): 32 s (48 k-points) and 40 s (75 k-points) on 4 vCPUs (Intel Xeon).", "NumPy and SciPy, dipolar sum over the spin density: 15 s on 4 vCPUs (Intel Xeon).", "r²SCAN single point with force-theorem magnetic anisotropy, continued from the converged state, 2 runs (18 atoms, 75 k-points, 600-point k-mesh for the non-self-consistent bands, spin-polarised): 4.9 to 6.8 min each on 4 vCPUs (Intel Xeon).", "Together these used 53 vCPU-minutes."]}}